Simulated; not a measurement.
{"formula": "Sc6PdAu5", "space_group": "Cmmm", "property": "electric field gradients and quadrupole couplings", "method": {"name": "r²SCAN", "program": "dft", "known_error": "In our tests on 74 crystals, 83 quadrupole couplings of various elements lay typically 10% from the measured ones, and within 25% four times in five, though small ones can be far off."}, "notes": ["Spin–orbit coupling is left out, which can move the gradients at and beside Au. In our tests it moved some heavy elements' by next to nothing, and Bi's in Bi₂Se₃ by over half."], "caution": "Some of these results are doubtful; see the notes after them.", "structure": {"cell": {"a": 4.749, "b": 14.312, "c": 6.763}, "sites": [["Sc", "4k", 0, 0, 0.2507], ["Sc", "8n", 0, 0.3342, 0.2462], ["Pd", "2b", 0.5, 0, 0], ["Au", "2c", 0.5, 0, 0.5], ["Au", "4i", 0, 0.1575, 0], ["Au", "4j", 0, 0.1713, 0.5]], "relaxed_in": "r²SCAN", "starting_structure": "a calculated one from the Alexandria database"}, "values": {"sites": null}, "ground_state": {"method": "r²SCAN", "program": "dft", "energy_above_hull_meV_per_atom": 5, "magnetic_order": "none"}, "notes_on_the_results": {"notes": ["The gradients are for atoms at rest. Vzz is the tensor's principal value of largest size, in 10²¹ V/m², and η its asymmetry. C_Q is the size of eQVzz/h, for ¹⁹⁷Au, which has spin 3/2 and Q = +547 mb (Stone, IAEA, INDC(NDS)-0833, 2021). A site's number counts its element's sites in the structure's order. None is given as a value, since a gradient at Au didn't settle.", "At Au1, Vzz = −4.71 along c and η = 0.16, so ¹⁹⁷Au has C_Q = 62.3 MHz and its NQR line at 31.3 MHz. A coarser mesh of k-points changes it by 11%.", "The gradient at Au2 didn't settle, since its Vzz of about −3.27 changes by 0.94 on a coarser mesh of k-points.", "The gradient at Au3 didn't settle, since its Vzz of about +1.11 changes by 0.86 on a coarser mesh of k-points.", "By Löwdin's projections, Au1's d orbitals hold 9.60 electrons, and dxy + dx²−y² − (dxz + dyz)/2 − dz² is +0.01, with z along the axis of Vzz. These counts move charge from anions to cations, so they compare only between sites with like neighbours, and to about 0.03 electron. A positive imbalance makes Vzz more positive, but uneven p orbitals, which aren't counted, often outweigh it.", "Vzz at other sites: Sc1 −0.19, Sc2 +0.96, Pd +1.63. Vzz at Sc1 is unsure, since it changes much with the k-points.", "At another element's site that isn't called unsure, a coarser mesh of k-points may change the gradient by up to a quarter, or by 0.04 × 10²¹ V/m² where it is small."]}, "run_times": {"this_property": ["r²SCAN single point with electric field gradients (12 atoms, 900 k-points, 800 eV cutoff): 59 s on 16 vCPUs (AMD EPYC).", "r²SCAN single point with electric field gradients (12 atoms, 384 k-points, 800 eV cutoff): 1.8 min on 4 vCPUs (AMD EPYC).", "r²SCAN single point (12 atoms, 384 k-points): 55 s on 4 vCPUs (AMD EPYC).", "Together these used 27 vCPU-minutes."]}}